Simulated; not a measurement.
{"formula": "LaPd6Ge4", "space_group": "P-6m2", "property": "Bader charges", "method": {"name": "r²SCAN, with Bader's analysis of the density", "program": "our DFT code", "known_error": "In our tests on over 100 crystals, our DFT code's and VASP's mean charges of an element differed by 0.01 e in the median, and by about 0.3 e at most, in perchlorates, where our DFT code's match a calculation with all the electrons."}, "notes": ["Sites are numbered by element in the order of the structure's list, and are given only where an element's atoms differ by 0.05 e or more.", "A Bader charge is not an oxidation state: in a salt it's usually smaller, and in an alloy it also counts how the atoms share the space.", "Our own script averages the atoms' charges, and gives any maximum of the density on a bond between two like atoms of a non-metal or metalloid to those atoms.", "Electrons between the atoms, as in an electride, count as an atom's unless the density has a maximum there."], "structure": {"cell": {"a": 7.271, "c": 4.036}, "sites": [["La", "1a", 0, 0, 0], ["Pd", "3j", 0.5351, 0.4649, 0], ["Pd", "3k", 0.2009, 0.7991, 0.5], ["Ge", "1c", "1/3", "2/3", 0], ["Ge", "3k", 0.8048, 0.1952, 0.5]], "relaxed_in": "r²SCAN", "starting_structure": "a calculated one from the Alexandria database"}, "values": {"mean_charges_e": {"La": 1.58, "Pd": -0.38, "Ge": 0.18}, "charges_of_unlike_sites_e": {"Pd1": -0.32, "Pd2": -0.45, "Ge1": 0.35, "Ge2": 0.12}, "mean_basin_volumes_Å3": {"La": 20.7, "Pd": 17.4, "Ge": 15.0}}, "ground_state": {"method": "r²SCAN", "program": "our DFT code", "energy_above_hull_meV_per_atom": 7, "magnetic_order": "none"}, "run_times": {"this_property": ["Our DFT code, r²SCAN single point with Bader charges (11 atoms, 588 k-points): 46 s on 4 vCPUs (AMD EPYC)."]}}